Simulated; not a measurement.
{"formula": "K2GeF6", "space_group": "P-3m1", "property": "point defect", "of": {"defect": "interstitial K"}, "method": {"name": "r²SCAN supercell at one k-point, searched from several starting structures in PBEsol, corrected for its size, and set against HSE06's band edges", "program": "VASP 6.6.1, with our DFT code for the band edges and the permittivity, and pydefect 0.10.1 for the correction"}, "notes": ["Charges from +1 to −3 were calculated, in a supercell of 54 atoms whose images lie 9.7 Å apart. There, at one mean-value k-point, away from Γ, VASP relaxed eleven defect structures with PBEsol, and then, with r²SCAN, the best at each charge that the defect held. A relaxation stops, often at its first step in the second functional, once it is predicted to gain under 4 meV more in the first or 8 meV in the second, and that gain is counted. One that runs out of steps may have up to 50 meV left. The size correction (after Kumagai and Oba) uses a static permittivity of 5.7 to 7.5 by axis.", "Only its likeliest places were calculated, so a lower one may have been missed. Only the nearest neighbours are listed, so longer bonds may be left out.", "The remaining notes are on the crystal's structure and ground state.", "The gap of a halide in r²SCAN is typically 25 to 35% too narrow, by our tests."], "caution": "Some of these results are doubtful; see the notes after them.", "structure": {"cell": {"a": 5.61, "c": 4.614}, "sites": [["K", "2d", "1/3", "2/3", 0.2991], ["Ge", "1a", 0, 0, 0], ["F", "6i", 0.1539, 0.8461, 0.7805]], "relaxed_in": "r²SCAN", "starting_structure": "a measured one from the Crystallography Open Database"}, "values": {"stable_charges": null, "transition_levels": null, "formation_energy_with_fermi_level_at_valence_band_top_eV": null, "formation_energy_with_fermi_level_in_mid_gap_eV": null}, "ground_state": {"method": "r²SCAN", "program": "our DFT code", "energy_above_hull_meV_per_atom": 0, "magnetic_order": "none"}, "notes_on_the_results": {"notes": ["The band edges are HSE06's, by our DFT code, 8.7 eV apart. Aligned by the mean electrostatic potential, HSE06's valence-band top lies 1.13 eV below r²SCAN's, and its conduction-band bottom 0.37 eV above r²SCAN's, whose gap is 7.24 eV with the supercell's settings. Unless it is said below, a deep level stays put while those edges move, so its depth changes by that edge's shift.", "The defect's levels aren't settled, since at a charge of −3 the whole cell rearranged. Started from the same rearrangement, the perfect supercell gains nothing that matters in PBEsol, so the rearrangement is the defect's own, and reaches too far for this cell.", "The study goes on without counting those runs of the defect, so none of the numbers below is settled. As the Fermi level rises through the gap, the defect's charge goes from +1 to −1, then −3. (+1/−1) lies 6.88 eV above the valence-band top and 1.87 eV below the conduction-band bottom. It takes more than one electron at once (negative U), and there the charge 0 lies 0.71 eV higher. (−1/−3) lies 8.04 eV above the valence-band top and 0.71 eV below the conduction-band bottom. It takes more than one electron at once (negative U), and there the charge −2 lies 0.31 eV higher. A missing state could only deepen the donor level.", "At a charge of +1, it has 4 F at 2.36 to 2.83 Å and 1 K at 2.62 Å, and one K atom has moved 0.7 Å away from it. At a charge of −1, it has 6 F at 2.39 to 2.43 Å and 1 Ge at 2.72 Å. At a charge of −3, it has 6 F at 2.45 Å and 2 Ge at 2.77 Å.", "Formation energy, not settled: 1.88 eV with the Fermi level in mid-gap (−2.49 eV at the valence-band top and 1.11 eV at the conduction-band bottom), under the conditions of growth that favour the defect most, with a chemical potential, counted from the element at 0 K, of −2.03 eV for K, in equilibrium with elemental Ge and solid KF from the Materials Project. Under the conditions that favour it least, it costs 3.83 eV more. Where the energy is below zero, the defect would form until it had moved the Fermi level.", "At a charge of −3 the defect can capture a hole from the valence-band top, which frees 7.73 eV. Its luminescence isn't settled, since its levels aren't, so these numbers are only for information. The atoms then move, by 3.5 amu^½ Å in mass-weighted distance, and give 1.92 eV to phonons, so the emission peaks at 5.80 eV. Of that relaxation, 0.84 eV is the correction for the cell's size, mostly for the ions' polarisation beyond it. The motion and its forces are only those within the cell. By the forces that set off that motion, the phonons' mean energy is 41 meV, and so the Huang–Rhys factor is 47. That makes the band 0.66 eV wide at half its height in the cold, and 0.81 eV at 300 K. The two states' parabolas cross 4.4 eV up, which is the classical barrier to capture without light. Any error in HSE06's gap passes into these energies. This capture is at the level (−2/−3), 7.73 eV above the valence-band top and 1.02 eV below the conduction-band bottom. That isn't among the levels above, since the state at a charge of −2 misses being stable by 0.31 eV where it comes nearest. In that state, with one unpaired electron and 44% of the atoms' spin on one Ge, it has 6 F at 2.42 to 2.45 Å and 2 Ge at 2.73 to 2.81 Å.", "At a charge of −1 and −3 at least one starting structure didn't settle, or rearranged the whole cell, and is left out. At a charge of −1 or −3 the defect has more electrons than its kind usually holds. The extra electrons may be trapped on the host's atoms beside it, and no run shows whether they would be lower if trapped far away.", "These further numbers aren't settled. Another state at a charge of −3 isn't counted, since the whole cell rearranged. If it is counted, then by r²SCAN's own states, at +1, 0, −1, −2 and −3, (−1/−3) lies 1.48 eV below the conduction-band bottom."], "on_the_method": {"known_error": "This sort of defect wasn't checked systematically, but donors' levels deeper than 0.1 eV were 0.4 eV from measured ones on average, and anion vacancies' 0.6 eV; formation energies were 0.5 eV off for Schottky and Frenkel pairs, nearly all in halides, and a like calculation of neutral oxygen vacancies was 0.8 eV off."}}, "run_times": {"this_property": ["Our DFT code, r²SCAN single point (9 atoms, 80 k-points): 5 s on 4 vCPUs (AMD EPYC).", "Our DFT code, HSE06 single point with band energies (9 atoms, 48 k-points, bands at 2 k-points): 18 s on 16 vCPUs (AMD EPYC).", "Our DFT code, r²SCAN single point with band energies (9 atoms, 175 k-points, bands at 4 k-points): 7 s on 4 vCPUs (AMD EPYC).", "Our DFT code, r²SCAN DFPT Γ-point phonons, permittivity and Born charges with their ground state (9 atoms, 80 k-points, further k-points of its own for the field's response): 13 s on 16 vCPUs (AMD EPYC).", "pydefect, finite-size charge corrections, 16 runs: 2 s each on 4 vCPUs, summing to 32 s.", "Its runs, timed or not, include those on the perfect crystal, and any on an element, but not those behind its hull of competing phases."]}}